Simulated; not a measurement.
{"series": "on amorphous SiO₂ with 4.1 OH per nm²: SiL₄ binds at O–H and loses L as HL", "what_changes": "the ligand L", "about": "These values are gathered from the members' own records, and the series may have further members that aren't given here. A pair of members is compared in the methods that have both. The methods disagree on it if two put it in opposite orders, each by more than any stated margin, and it's otherwise too close to tell if one is within that margin. Signs are counted likewise. A percentage is null where the mean size is within the margin. Agreement between methods doesn't show that they're right.", "quantities": [{"quantity": "the barrier from the lowest earlier minimum on the surface to the saddle, in eV", "methods_and_checks": [{"for": ["Cl", "H", "OMe"], "about": "Plane-wave PAW DFT on slabs in the DFT code, with no zero-point terms. A learned potential proposed the structures, r²SCAN+rVV10 converged them, and any other method is a single point on those. This sort of step missed our check against measurements. Against 4 measured apparent activation energies, of silanes with silica's OH and of water with Al–CH₃, with zero-point terms added, r²SCAN+rVV10 was off by 0.27 eV on average (31% of their mean size), and too low in 2. On the same structures the error was 0.26 eV (30%) in HSE06-D3(BJ), 0.28 eV (33%) in rev-vdW-DF2, 0.48 eV (56%) in RPBE. Of 5 differences over 0.3 eV between those cases, r²SCAN+rVV10 had the right sign in 3, and was off by 0.45 eV (55%) on average. One reference was measured in supercritical CO₂, and one is our slope through two measured rates. No barrier of a metal precursor, or on a nitride, was checked. As a rough test of energies, one molecule's ligand exchanges in r²SCAN+rVV10 released this share of a whole cycle's measured heat, which includes the film's condensation: 72% for Al₂O₃. RPBE has no dispersion term, so can put a state that dispersion binds, as it does a large adsorbed molecule, far too high. The methods' agreement is therefore also counted without it. A value “on a cluster” is a hybrid's on the slab, corrected to the named method on a cluster that is cut from it, and so isn't independent of that hybrid's."}, {"for": ["OEt"], "about": "Plane-wave PAW DFT on slabs in the DFT code, with no zero-point terms. A learned potential proposed the structures, r²SCAN+rVV10 converged them, and any other method is a single point on those. This sort of step missed our check against measurements. Against 4 measured apparent activation energies, of silanes with silica's OH and of water with Al–CH₃, with zero-point terms added, r²SCAN+rVV10 was off by 0.27 eV on average (31% of their mean size), and too low in 2. On the same structures the error was 0.26 eV (30%) in HSE06-D3(BJ), 0.28 eV (33%) in rev-vdW-DF2, 0.48 eV (56%) in RPBE. Of 5 differences over 0.3 eV between those cases, r²SCAN+rVV10 had the right sign in 3, and was off by 0.45 eV (55%) on average. One reference was measured in supercritical CO₂, and one is our slope through two measured rates. No barrier of a metal precursor, or on a nitride, was checked. As a rough test of energies, one molecule's ligand exchanges in r²SCAN+rVV10 released this share of a whole cycle's measured heat, which includes the film's condensation: 72% for Al₂O₃. RPBE has no dispersion term, so can put a state that dispersion binds, as it does a large adsorbed molecule, far too high. The methods' agreement is therefore also counted without it."}], "members": [{"member": "Cl", "note": "It lies at whichever site of one amorphous patch its own search chose, so a difference from another member can be that of their sites.", "r²SCAN+rVV10": 1.02, "CCSD(T) on a cluster": 1.17, "HSE06-D3(BJ)": 1.18, "rev-vdW-DF2": 1.07, "RPBE": 1.36, "ωB97M-V": 1.08}, {"member": "H", "note": "It lies at whichever site of one amorphous patch its own search chose, so a difference from another member can be that of their sites.", "r²SCAN+rVV10": 1.5, "CCSD(T) on a cluster": 1.87, "HSE06-D3(BJ)": 1.64, "rev-vdW-DF2": 1.48, "RPBE": 1.53, "ωB97M-V": 1.82}, {"member": "OEt", "note": "It lies at whichever site of one amorphous patch its own search chose, so a difference from another member can be that of their sites.", "r²SCAN+rVV10": 1.36, "HSE06-D3(BJ)": 1.51, "rev-vdW-DF2": 1.39, "RPBE": 1.5, "ωB97M-V": 1.47}, {"member": "OMe", "note": "Its own record lists a doubt. It lies at whichever site of one amorphous patch its own search chose, so a difference from another member can be that of their sites.", "r²SCAN+rVV10": 1.25, "CCSD(T) on a cluster": 1.52, "HSE06-D3(BJ)": 1.49, "rev-vdW-DF2": 1.32, "RPBE": 1.46, "ωB97M-V": 1.48}], "agreement": {"margin": 0.03, "all methods but CCSD(T) on a cluster and RPBE": {"on_each_member's_sign": {"agree": 4, "disagree": 0}, "on_each_pair's_order": {"agree": 5, "disagree": 0, "too_close_to_tell": 1}}, "all methods": {"on_each_member's_sign": {"agree": 4, "disagree": 0}, "on_each_pair's_order": {"agree": 4, "disagree": 0, "too_close_to_tell": 2}}, "HSE06-D3(BJ) against r²SCAN+rVV10": {"on_each_member's_sign": {"agree": 4, "disagree": 0}, "on_each_pair's_order": {"agree": 5, "disagree": 0, "too_close_to_tell": 1}, "mean_difference": 0.172, "mean_absolute_difference_as_percent_of_the_mean_size": 13.5, "mean_absolute_difference_in_changes_between_members_as_percent_of_their_mean_size": 20.0}, "rev-vdW-DF2 against r²SCAN+rVV10": {"on_each_member's_sign": {"agree": 4, "disagree": 0}, "on_each_pair's_order": {"agree": 6, "disagree": 0}, "mean_difference": 0.0325, "mean_absolute_difference_as_percent_of_the_mean_size": 3.3, "mean_absolute_difference_in_changes_between_members_as_percent_of_their_mean_size": 18.7}, "ωB97M-V against r²SCAN+rVV10": {"on_each_member's_sign": {"agree": 4, "disagree": 0}, "on_each_pair's_order": {"agree": 5, "disagree": 0, "too_close_to_tell": 1}, "mean_difference": 0.18, "mean_absolute_difference_as_percent_of_the_mean_size": 14.0, "mean_absolute_difference_in_changes_between_members_as_percent_of_their_mean_size": 58.1}, "RPBE against r²SCAN+rVV10": {"on_each_member's_sign": {"agree": 4, "disagree": 0}, "on_each_pair's_order": {"agree": 5, "disagree": 0, "too_close_to_tell": 1}, "mean_difference": 0.18, "mean_absolute_difference_as_percent_of_the_mean_size": 14.0, "mean_absolute_difference_in_changes_between_members_as_percent_of_their_mean_size": 64.5}, "CCSD(T) on a cluster against r²SCAN+rVV10": {"on_each_member's_sign": {"agree": 3, "disagree": 0}, "on_each_pair's_order": {"agree": 3, "disagree": 0}, "mean_difference": 0.263, "mean_absolute_difference_as_percent_of_the_mean_size": 21.0, "mean_absolute_difference_in_changes_between_members_as_percent_of_their_mean_size": 45.8}}}, {"quantity": "the largest rise on the whole way from the reactants to the products, any desorption included, in eV", "methods_and_checks": [{"for": ["Cl", "H", "OMe"], "about": "Plane-wave PAW DFT on slabs in the DFT code, with no zero-point terms. A learned potential proposed the structures, r²SCAN+rVV10 converged them, and any other method is a single point on those. This sort of step missed our check against measurements. Against 4 measured apparent activation energies, of silanes with silica's OH and of water with Al–CH₃, with zero-point terms added, r²SCAN+rVV10 was off by 0.27 eV on average (31% of their mean size), and too low in 2. On the same structures the error was 0.26 eV (30%) in HSE06-D3(BJ), 0.28 eV (33%) in rev-vdW-DF2, 0.48 eV (56%) in RPBE. Of 5 differences over 0.3 eV between those cases, r²SCAN+rVV10 had the right sign in 3, and was off by 0.45 eV (55%) on average. One reference was measured in supercritical CO₂, and one is our slope through two measured rates. No barrier of a metal precursor, or on a nitride, was checked. As a rough test of energies, one molecule's ligand exchanges in r²SCAN+rVV10 released this share of a whole cycle's measured heat, which includes the film's condensation: 72% for Al₂O₃. RPBE has no dispersion term, so can put a state that dispersion binds, as it does a large adsorbed molecule, far too high. The methods' agreement is therefore also counted without it. A value “on a cluster” is a hybrid's on the slab, corrected to the named method on a cluster that is cut from it, and so isn't independent of that hybrid's."}, {"for": ["OEt"], "about": "Plane-wave PAW DFT on slabs in the DFT code, with no zero-point terms. A learned potential proposed the structures, r²SCAN+rVV10 converged them, and any other method is a single point on those. This sort of step missed our check against measurements. Against 4 measured apparent activation energies, of silanes with silica's OH and of water with Al–CH₃, with zero-point terms added, r²SCAN+rVV10 was off by 0.27 eV on average (31% of their mean size), and too low in 2. On the same structures the error was 0.26 eV (30%) in HSE06-D3(BJ), 0.28 eV (33%) in rev-vdW-DF2, 0.48 eV (56%) in RPBE. Of 5 differences over 0.3 eV between those cases, r²SCAN+rVV10 had the right sign in 3, and was off by 0.45 eV (55%) on average. One reference was measured in supercritical CO₂, and one is our slope through two measured rates. No barrier of a metal precursor, or on a nitride, was checked. As a rough test of energies, one molecule's ligand exchanges in r²SCAN+rVV10 released this share of a whole cycle's measured heat, which includes the film's condensation: 72% for Al₂O₃. RPBE has no dispersion term, so can put a state that dispersion binds, as it does a large adsorbed molecule, far too high. The methods' agreement is therefore also counted without it."}], "members": [{"member": "Cl", "note": "It lies at whichever site of one amorphous patch its own search chose, so a difference from another member can be that of their sites.", "r²SCAN+rVV10": 1.02, "CCSD(T) on a cluster": 1.17, "HSE06-D3(BJ)": 1.18, "rev-vdW-DF2": 1.07, "RPBE": 1.61, "ωB97M-V": 1.08}, {"member": "H", "note": "It lies at whichever site of one amorphous patch its own search chose, so a difference from another member can be that of their sites.", "r²SCAN+rVV10": 1.5, "CCSD(T) on a cluster": 1.87, "HSE06-D3(BJ)": 1.64, "rev-vdW-DF2": 1.48, "RPBE": 1.67, "ωB97M-V": 1.82}, {"member": "OEt", "note": "It lies at whichever site of one amorphous patch its own search chose, so a difference from another member can be that of their sites.", "r²SCAN+rVV10": 1.36, "HSE06-D3(BJ)": 1.51, "rev-vdW-DF2": 1.39, "RPBE": 1.5, "ωB97M-V": 1.47}, {"member": "OMe", "note": "Its own record lists a doubt. It lies at whichever site of one amorphous patch its own search chose, so a difference from another member can be that of their sites.", "r²SCAN+rVV10": 1.25, "CCSD(T) on a cluster": 1.52, "HSE06-D3(BJ)": 1.49, "rev-vdW-DF2": 1.32, "RPBE": 1.46, "ωB97M-V": 1.48}], "agreement": {"margin": 0.03, "all methods but CCSD(T) on a cluster and RPBE": {"on_each_member's_sign": {"agree": 4, "disagree": 0}, "on_each_pair's_order": {"agree": 5, "disagree": 0, "too_close_to_tell": 1}}, "all methods": {"on_each_member's_sign": {"agree": 4, "disagree": 0}, "on_each_pair's_order": {"agree": 3, "disagree": 2, "too_close_to_tell": 1}}, "HSE06-D3(BJ) against r²SCAN+rVV10": {"on_each_member's_sign": {"agree": 4, "disagree": 0}, "on_each_pair's_order": {"agree": 5, "disagree": 0, "too_close_to_tell": 1}, "mean_difference": 0.172, "mean_absolute_difference_as_percent_of_the_mean_size": 13.5, "mean_absolute_difference_in_changes_between_members_as_percent_of_their_mean_size": 20.0}, "rev-vdW-DF2 against r²SCAN+rVV10": {"on_each_member's_sign": {"agree": 4, "disagree": 0}, "on_each_pair's_order": {"agree": 6, "disagree": 0}, "mean_difference": 0.0325, "mean_absolute_difference_as_percent_of_the_mean_size": 3.3, "mean_absolute_difference_in_changes_between_members_as_percent_of_their_mean_size": 18.7}, "ωB97M-V against r²SCAN+rVV10": {"on_each_member's_sign": {"agree": 4, "disagree": 0}, "on_each_pair's_order": {"agree": 5, "disagree": 0, "too_close_to_tell": 1}, "mean_difference": 0.18, "mean_absolute_difference_as_percent_of_the_mean_size": 14.0, "mean_absolute_difference_in_changes_between_members_as_percent_of_their_mean_size": 58.1}, "RPBE against r²SCAN+rVV10": {"on_each_member's_sign": {"agree": 4, "disagree": 0}, "on_each_pair's_order": {"agree": 4, "disagree": 2}, "mean_difference": 0.277, "mean_absolute_difference_as_percent_of_the_mean_size": 21.6, "mean_absolute_difference_in_changes_between_members_as_percent_of_their_mean_size": 89.7}, "CCSD(T) on a cluster against r²SCAN+rVV10": {"on_each_member's_sign": {"agree": 3, "disagree": 0}, "on_each_pair's_order": {"agree": 3, "disagree": 0}, "mean_difference": 0.263, "mean_absolute_difference_as_percent_of_the_mean_size": 21.0, "mean_absolute_difference_in_changes_between_members_as_percent_of_their_mean_size": 45.8}}}, {"quantity": "the saddle's energy from the gas, in eV", "methods_and_checks": [{"for": ["Cl", "H", "OMe"], "about": "Plane-wave PAW DFT on slabs in the DFT code, with no zero-point terms. A learned potential proposed the structures, r²SCAN+rVV10 converged them, and any other method is a single point on those. This sort of step missed our check against measurements. Against 4 measured apparent activation energies, of silanes with silica's OH and of water with Al–CH₃, with zero-point terms added, r²SCAN+rVV10 was off by 0.27 eV on average (31% of their mean size), and too low in 2. On the same structures the error was 0.26 eV (30%) in HSE06-D3(BJ), 0.28 eV (33%) in rev-vdW-DF2, 0.48 eV (56%) in RPBE. Of 5 differences over 0.3 eV between those cases, r²SCAN+rVV10 had the right sign in 3, and was off by 0.45 eV (55%) on average. One reference was measured in supercritical CO₂, and one is our slope through two measured rates. No barrier of a metal precursor, or on a nitride, was checked. As a rough test of energies, one molecule's ligand exchanges in r²SCAN+rVV10 released this share of a whole cycle's measured heat, which includes the film's condensation: 72% for Al₂O₃. RPBE has no dispersion term, so can put a state that dispersion binds, as it does a large adsorbed molecule, far too high. The methods' agreement is therefore also counted without it. A value “on a cluster” is a hybrid's on the slab, corrected to the named method on a cluster that is cut from it, and so isn't independent of that hybrid's."}, {"for": ["OEt"], "about": "Plane-wave PAW DFT on slabs in the DFT code, with no zero-point terms. A learned potential proposed the structures, r²SCAN+rVV10 converged them, and any other method is a single point on those. This sort of step missed our check against measurements. Against 4 measured apparent activation energies, of silanes with silica's OH and of water with Al–CH₃, with zero-point terms added, r²SCAN+rVV10 was off by 0.27 eV on average (31% of their mean size), and too low in 2. On the same structures the error was 0.26 eV (30%) in HSE06-D3(BJ), 0.28 eV (33%) in rev-vdW-DF2, 0.48 eV (56%) in RPBE. Of 5 differences over 0.3 eV between those cases, r²SCAN+rVV10 had the right sign in 3, and was off by 0.45 eV (55%) on average. One reference was measured in supercritical CO₂, and one is our slope through two measured rates. No barrier of a metal precursor, or on a nitride, was checked. As a rough test of energies, one molecule's ligand exchanges in r²SCAN+rVV10 released this share of a whole cycle's measured heat, which includes the film's condensation: 72% for Al₂O₃. RPBE has no dispersion term, so can put a state that dispersion binds, as it does a large adsorbed molecule, far too high. The methods' agreement is therefore also counted without it."}], "members": [{"member": "Cl", "note": "It lies at whichever site of one amorphous patch its own search chose, so a difference from another member can be that of their sites.", "r²SCAN+rVV10": 0.41, "CCSD(T) on a cluster": 0.52, "HSE06-D3(BJ)": 0.41, "rev-vdW-DF2": 0.51, "RPBE": 1.61, "ωB97M-V": 0.43}, {"member": "H", "note": "It lies at whichever site of one amorphous patch its own search chose, so a difference from another member can be that of their sites.", "r²SCAN+rVV10": 1.17, "CCSD(T) on a cluster": 1.51, "HSE06-D3(BJ)": 1.23, "rev-vdW-DF2": 1.17, "RPBE": 1.67, "ωB97M-V": 1.45}, {"member": "OEt", "note": "It lies at whichever site of one amorphous patch its own search chose, so a difference from another member can be that of their sites.", "r²SCAN+rVV10": -0.15, "HSE06-D3(BJ)": -0.11, "rev-vdW-DF2": -0.05, "RPBE": 1.49, "ωB97M-V": -0.08}, {"member": "OMe", "note": "Its own record lists a doubt. It lies at whichever site of one amorphous patch its own search chose, so a difference from another member can be that of their sites.", "r²SCAN+rVV10": -0.02, "CCSD(T) on a cluster": 0.24, "HSE06-D3(BJ)": 0.12, "rev-vdW-DF2": 0.09, "RPBE": 1.33, "ωB97M-V": 0.19}], "agreement": {"margin": 0.03, "all methods but CCSD(T) on a cluster and RPBE": {"on_each_member's_sign": {"agree": 3, "disagree": 0, "too_close_to_tell": 1}, "on_each_pair's_order": {"agree": 6, "disagree": 0}}, "all methods": {"on_each_member's_sign": {"agree": 2, "disagree": 1, "too_close_to_tell": 1}, "on_each_pair's_order": {"agree": 5, "disagree": 1}}, "HSE06-D3(BJ) against r²SCAN+rVV10": {"on_each_member's_sign": {"agree": 3, "disagree": 0, "too_close_to_tell": 1}, "on_each_pair's_order": {"agree": 6, "disagree": 0}, "mean_difference": 0.06, "mean_absolute_difference_as_percent_of_the_mean_size": 13.7, "mean_absolute_difference_in_changes_between_members_as_percent_of_their_mean_size": 10.0}, "rev-vdW-DF2 against r²SCAN+rVV10": {"on_each_member's_sign": {"agree": 3, "disagree": 0, "too_close_to_tell": 1}, "on_each_pair's_order": {"agree": 6, "disagree": 0}, "mean_difference": 0.0775, "mean_absolute_difference_as_percent_of_the_mean_size": 17.7, "mean_absolute_difference_in_changes_between_members_as_percent_of_their_mean_size": 7.5}, "ωB97M-V against r²SCAN+rVV10": {"on_each_member's_sign": {"agree": 3, "disagree": 0, "too_close_to_tell": 1}, "on_each_pair's_order": {"agree": 6, "disagree": 0}, "mean_difference": 0.145, "mean_absolute_difference_as_percent_of_the_mean_size": 33.1, "mean_absolute_difference_in_changes_between_members_as_percent_of_their_mean_size": 21.0}, "RPBE against r²SCAN+rVV10": {"on_each_member's_sign": {"agree": 2, "disagree": 1, "too_close_to_tell": 1}, "on_each_pair's_order": {"agree": 5, "disagree": 1}, "mean_difference": 1.17, "mean_absolute_difference_as_percent_of_the_mean_size": 268.0, "mean_absolute_difference_in_changes_between_members_as_percent_of_their_mean_size": 81.3}, "CCSD(T) on a cluster against r²SCAN+rVV10": {"on_each_member's_sign": {"agree": 2, "disagree": 0, "too_close_to_tell": 1}, "on_each_pair's_order": {"agree": 3, "disagree": 0}, "mean_difference": 0.237, "mean_absolute_difference_as_percent_of_the_mean_size": 44.4, "mean_absolute_difference_in_changes_between_members_as_percent_of_their_mean_size": 19.3}}}, {"quantity": "the adsorption energy, in eV", "methods_and_checks": [{"for": ["Cl", "H", "OMe"], "about": "Plane-wave PAW DFT on slabs in the DFT code, with no zero-point terms. A learned potential proposed the structures, r²SCAN+rVV10 converged them, and any other method is a single point on those. This sort of step missed our check against measurements. Against 4 measured apparent activation energies, of silanes with silica's OH and of water with Al–CH₃, with zero-point terms added, r²SCAN+rVV10 was off by 0.27 eV on average (31% of their mean size), and too low in 2. On the same structures the error was 0.26 eV (30%) in HSE06-D3(BJ), 0.28 eV (33%) in rev-vdW-DF2, 0.48 eV (56%) in RPBE. Of 5 differences over 0.3 eV between those cases, r²SCAN+rVV10 had the right sign in 3, and was off by 0.45 eV (55%) on average. One reference was measured in supercritical CO₂, and one is our slope through two measured rates. No barrier of a metal precursor, or on a nitride, was checked. As a rough test of energies, one molecule's ligand exchanges in r²SCAN+rVV10 released this share of a whole cycle's measured heat, which includes the film's condensation: 72% for Al₂O₃. RPBE has no dispersion term, so can put a state that dispersion binds, as it does a large adsorbed molecule, far too high. The methods' agreement is therefore also counted without it. A value “on a cluster” is a hybrid's on the slab, corrected to the named method on a cluster that is cut from it, and so isn't independent of that hybrid's."}, {"for": ["OEt"], "about": "Plane-wave PAW DFT on slabs in the DFT code, with no zero-point terms. A learned potential proposed the structures, r²SCAN+rVV10 converged them, and any other method is a single point on those. This sort of step missed our check against measurements. Against 4 measured apparent activation energies, of silanes with silica's OH and of water with Al–CH₃, with zero-point terms added, r²SCAN+rVV10 was off by 0.27 eV on average (31% of their mean size), and too low in 2. On the same structures the error was 0.26 eV (30%) in HSE06-D3(BJ), 0.28 eV (33%) in rev-vdW-DF2, 0.48 eV (56%) in RPBE. Of 5 differences over 0.3 eV between those cases, r²SCAN+rVV10 had the right sign in 3, and was off by 0.45 eV (55%) on average. One reference was measured in supercritical CO₂, and one is our slope through two measured rates. No barrier of a metal precursor, or on a nitride, was checked. As a rough test of energies, one molecule's ligand exchanges in r²SCAN+rVV10 released this share of a whole cycle's measured heat, which includes the film's condensation: 72% for Al₂O₃. RPBE has no dispersion term, so can put a state that dispersion binds, as it does a large adsorbed molecule, far too high. The methods' agreement is therefore also counted without it."}], "members": [{"member": "Cl", "note": "It lies at whichever site of one amorphous patch its own search chose, so a difference from another member can be that of their sites.", "r²SCAN+rVV10": -0.6, "CCSD(T) on a cluster": -0.65, "HSE06-D3(BJ)": -0.77, "rev-vdW-DF2": -0.56, "RPBE": 0.26, "ωB97M-V": -0.65}, {"member": "H", "note": "It lies at whichever site of one amorphous patch its own search chose, so a difference from another member can be that of their sites.", "r²SCAN+rVV10": -0.33, "CCSD(T) on a cluster": -0.36, "HSE06-D3(BJ)": -0.41, "rev-vdW-DF2": -0.31, "RPBE": 0.14, "ωB97M-V": -0.37}, {"member": "OEt", "note": "It lies at whichever site of one amorphous patch its own search chose, so a difference from another member can be that of their sites.", "r²SCAN+rVV10": -1.52, "HSE06-D3(BJ)": -1.62, "rev-vdW-DF2": -1.44, "RPBE": -0.01, "ωB97M-V": -1.55}, {"member": "OMe", "note": "Its own record lists a doubt. It lies at whichever site of one amorphous patch its own search chose, so a difference from another member can be that of their sites.", "r²SCAN+rVV10": -1.27, "CCSD(T) on a cluster": -1.29, "HSE06-D3(BJ)": -1.37, "rev-vdW-DF2": -1.22, "RPBE": -0.13, "ωB97M-V": -1.28}], "agreement": {"margin": 0.03, "all methods but CCSD(T) on a cluster and RPBE": {"on_each_member's_sign": {"agree": 4, "disagree": 0}, "on_each_pair's_order": {"agree": 6, "disagree": 0}}, "all methods": {"on_each_member's_sign": {"agree": 1, "disagree": 2, "too_close_to_tell": 1}, "on_each_pair's_order": {"agree": 4, "disagree": 2}}, "HSE06-D3(BJ) against r²SCAN+rVV10": {"on_each_member's_sign": {"agree": 4, "disagree": 0}, "on_each_pair's_order": {"agree": 6, "disagree": 0}, "mean_difference": -0.113, "mean_absolute_difference_as_percent_of_the_mean_size": 12.1, "mean_absolute_difference_in_changes_between_members_as_percent_of_their_mean_size": 6.4}, "rev-vdW-DF2 against r²SCAN+rVV10": {"on_each_member's_sign": {"agree": 4, "disagree": 0}, "on_each_pair's_order": {"agree": 6, "disagree": 0}, "mean_difference": 0.0475, "mean_absolute_difference_as_percent_of_the_mean_size": 5.1, "mean_absolute_difference_in_changes_between_members_as_percent_of_their_mean_size": 4.5}, "ωB97M-V against r²SCAN+rVV10": {"on_each_member's_sign": {"agree": 4, "disagree": 0}, "on_each_pair's_order": {"agree": 6, "disagree": 0}, "mean_difference": -0.0325, "mean_absolute_difference_as_percent_of_the_mean_size": 3.5, "mean_absolute_difference_in_changes_between_members_as_percent_of_their_mean_size": 3.1}, "RPBE against r²SCAN+rVV10": {"on_each_member's_sign": {"agree": 1, "disagree": 2, "too_close_to_tell": 1}, "on_each_pair's_order": {"agree": 4, "disagree": 2}, "mean_difference": 0.995, "mean_absolute_difference_as_percent_of_the_mean_size": 107.0, "mean_absolute_difference_in_changes_between_members_as_percent_of_their_mean_size": 80.2}, "CCSD(T) on a cluster against r²SCAN+rVV10": {"on_each_member's_sign": {"agree": 3, "disagree": 0}, "on_each_pair's_order": {"agree": 3, "disagree": 0}, "mean_difference": -0.0333, "mean_absolute_difference_as_percent_of_the_mean_size": 4.5, "mean_absolute_difference_in_changes_between_members_as_percent_of_their_mean_size": 3.2}}}, {"quantity": "the reaction energy, in eV", "methods_and_checks": [{"for": ["Cl", "H", "OMe"], "about": "Plane-wave PAW DFT on slabs in the DFT code, with no zero-point terms. A learned potential proposed the structures, r²SCAN+rVV10 converged them, and any other method is a single point on those. This sort of step missed our check against measurements. Against 4 measured apparent activation energies, of silanes with silica's OH and of water with Al–CH₃, with zero-point terms added, r²SCAN+rVV10 was off by 0.27 eV on average (31% of their mean size), and too low in 2. On the same structures the error was 0.26 eV (30%) in HSE06-D3(BJ), 0.28 eV (33%) in rev-vdW-DF2, 0.48 eV (56%) in RPBE. Of 5 differences over 0.3 eV between those cases, r²SCAN+rVV10 had the right sign in 3, and was off by 0.45 eV (55%) on average. One reference was measured in supercritical CO₂, and one is our slope through two measured rates. No barrier of a metal precursor, or on a nitride, was checked. As a rough test of energies, one molecule's ligand exchanges in r²SCAN+rVV10 released this share of a whole cycle's measured heat, which includes the film's condensation: 72% for Al₂O₃. RPBE has no dispersion term, so can put a state that dispersion binds, as it does a large adsorbed molecule, far too high. The methods' agreement is therefore also counted without it. A value “on a cluster” is a hybrid's on the slab, corrected to the named method on a cluster that is cut from it, and so isn't independent of that hybrid's."}, {"for": ["OEt"], "about": "Plane-wave PAW DFT on slabs in the DFT code, with no zero-point terms. A learned potential proposed the structures, r²SCAN+rVV10 converged them, and any other method is a single point on those. This sort of step missed our check against measurements. Against 4 measured apparent activation energies, of silanes with silica's OH and of water with Al–CH₃, with zero-point terms added, r²SCAN+rVV10 was off by 0.27 eV on average (31% of their mean size), and too low in 2. On the same structures the error was 0.26 eV (30%) in HSE06-D3(BJ), 0.28 eV (33%) in rev-vdW-DF2, 0.48 eV (56%) in RPBE. Of 5 differences over 0.3 eV between those cases, r²SCAN+rVV10 had the right sign in 3, and was off by 0.45 eV (55%) on average. One reference was measured in supercritical CO₂, and one is our slope through two measured rates. No barrier of a metal precursor, or on a nitride, was checked. As a rough test of energies, one molecule's ligand exchanges in r²SCAN+rVV10 released this share of a whole cycle's measured heat, which includes the film's condensation: 72% for Al₂O₃. RPBE has no dispersion term, so can put a state that dispersion binds, as it does a large adsorbed molecule, far too high. The methods' agreement is therefore also counted without it."}], "members": [{"member": "Cl", "note": "It lies at whichever site of one amorphous patch its own search chose, so a difference from another member can be that of their sites.", "r²SCAN+rVV10": -0.61, "HSE06-D3(BJ)": -0.71, "rev-vdW-DF2": -0.55, "RPBE": -0.02, "ωB97M-V": -0.66}, {"member": "H", "note": "It lies at whichever site of one amorphous patch its own search chose, so a difference from another member can be that of their sites.", "r²SCAN+rVV10": -0.98, "HSE06-D3(BJ)": -0.96, "rev-vdW-DF2": -0.96, "RPBE": -0.58, "ωB97M-V": -0.97}, {"member": "OEt", "note": "In RPBE another of its products lies lower. It lies at whichever site of one amorphous patch its own search chose, so a difference from another member can be that of their sites.", "r²SCAN+rVV10": -1.05, "HSE06-D3(BJ)": -1.16, "rev-vdW-DF2": -0.97, "RPBE": -0.08, "ωB97M-V": -1.08}, {"member": "OMe", "note": "Its own record lists a doubt. It lies at whichever site of one amorphous patch its own search chose, so a difference from another member can be that of their sites.", "r²SCAN+rVV10": -0.91, "HSE06-D3(BJ)": -1.02, "rev-vdW-DF2": -0.85, "RPBE": -0.18, "ωB97M-V": -0.94}], "agreement": {"margin": 0.03, "all methods but RPBE": {"on_each_member's_sign": {"agree": 4, "disagree": 0}, "on_each_pair's_order": {"agree": 4, "disagree": 1, "too_close_to_tell": 1}}, "all methods": {"on_each_member's_sign": {"agree": 3, "disagree": 0, "too_close_to_tell": 1}, "on_each_pair's_order": {"agree": 3, "disagree": 3}}, "HSE06-D3(BJ) against r²SCAN+rVV10": {"on_each_member's_sign": {"agree": 4, "disagree": 0}, "on_each_pair's_order": {"agree": 5, "disagree": 1}, "mean_difference": -0.075, "mean_absolute_difference_as_percent_of_the_mean_size": 9.6, "mean_absolute_difference_in_changes_between_members_as_percent_of_their_mean_size": 28.8}, "rev-vdW-DF2 against r²SCAN+rVV10": {"on_each_member's_sign": {"agree": 4, "disagree": 0}, "on_each_pair's_order": {"agree": 5, "disagree": 0, "too_close_to_tell": 1}, "mean_difference": 0.055, "mean_absolute_difference_as_percent_of_the_mean_size": 6.2, "mean_absolute_difference_in_changes_between_members_as_percent_of_their_mean_size": 12.9}, "ωB97M-V against r²SCAN+rVV10": {"on_each_member's_sign": {"agree": 4, "disagree": 0}, "on_each_pair's_order": {"agree": 5, "disagree": 0, "too_close_to_tell": 1}, "mean_difference": -0.025, "mean_absolute_difference_as_percent_of_the_mean_size": 3.4, "mean_absolute_difference_in_changes_between_members_as_percent_of_their_mean_size": 12.9}, "RPBE against r²SCAN+rVV10": {"on_each_member's_sign": {"agree": 3, "disagree": 0, "too_close_to_tell": 1}, "on_each_pair's_order": {"agree": 4, "disagree": 2}, "mean_difference": 0.672, "mean_absolute_difference_as_percent_of_the_mean_size": 75.8, "mean_absolute_difference_in_changes_between_members_as_percent_of_their_mean_size": 133.1}}}]}